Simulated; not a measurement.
{"formula": "Ti5Nb3", "space_group": "Pmm2", "property": "altermagnetism and spin splitting", "method": {"name": "r²SCAN", "program": "dft", "known_error": "Its classing of a given order agreed with a second analysis for all 137 antiferromagnets in our tests, so it is as sure as the calculated order and structure."}, "caution": "The crystal's structure or ground state is in some doubt; see the notes after the results.", "values": {"is_altermagnet": false, "largest_spin_moment_within_a_sphere_μB": 0.92, "best_other_order_less_best_altermagnet_meV_per_magnetic_atom": -53}, "structure": {"cell": {"a": 3.283, "b": 6.551, "c": 6.576}, "sites": [["Ti", "1a", 0, 0, 0], ["Ti", "1a", 0, 0, 0.4697], ["Ti", "1b", 0, 0.5, 0.4835], ["Ti", "2h", 0.5, 0.2474, 0.7394], ["Nb", "1b", 0, 0.5, 0.9874], ["Nb", "2h", 0.5, 0.2557, 0.2321]], "relaxed_in": "r²SCAN", "starting_structure": "a calculated one from the Alexandria database"}, "ground_state": {"method": "r²SCAN", "program": "dft", "energy_above_hull_meV_per_atom": 54, "magnetic_order": "antiferromagnetic"}, "notes_on_the_results": {"notes": ["In the calculated order, spins are opposed in all of the Ti1–Ti2 pairs at 3.09 Å and in all of the Ti2–Ti3 pairs at 3.28 Å. An element's sites are numbered as they come in the structure. The real crystal's pattern can be another.", "It isn't an altermagnet, since a translation takes one spin's atoms to the other's, which makes the two spins' bands the same at every k-point. Of the orders that were searched, the best altermagnet lies 53 meV per magnetic atom higher. That compares the best order of each sort on the structure and k-points of the search's rougher runs, and so leaves out what each gains by relaxing.", "The remaining notes are on the crystal's structure and ground state.", "Only some starts reach its moments, and DFT often gives such a metal moments that the real one lacks, so this one's may not be real."]}}